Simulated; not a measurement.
{"formula": "C10H24BrN2NaO5", "space_group": "C2", "property": "band gap under pressure", "method": {"name": "r²SCAN+rVV10, from cells of slightly less and more volume with the shape and atoms relaxed, at 0 K", "program": "dft", "known_error": "In our tests of r²SCAN on nine mostly stiff crystals without moments, the gap's dE/d ln V was on average 1.0 eV from the measured one and its dE/dP 7 meV per GPa, though a soft crystal's error per GPa can be many times that."}, "notes": ["Its molecules, chains or layers are only weakly bound to one another, so the modulus, and any slope per GPa, is rough.", "The remaining notes are on the crystal's structure and ground state.", "The gap in r²SCAN+rVV10 is typically 20 to 30% too narrow, by our tests."], "caution": "Some of these results are doubtful; see the notes after them.", "values": {"gap_slope_with_pressure_meV_per_GPa": null, "gap_slope_with_log_volume_eV": null, "least_direct_gap_slope_with_log_volume_eV": null, "hydrostatic_bulk_modulus_GPa": 19.4}, "structure": {"cell": {"a": 8.939, "b": 6.441, "c": 12.957, "beta": 104.75}, "sites": [["Na", "2a", 0, 0.0001, 0], ["C", "4c", 0.0826, 0.5277, 0.3559], ["C", "4c", 0.0776, 0.7439, 0.7795], ["C", "4c", 0.115, 0.3606, 0.7835], ["C", "4c", 0.1886, 0.5663, 0.6459], ["C", "4c", 0.226, 0.7986, 0.8641], ["O", "2a", 0, 0.6392, 0], ["O", "4c", 0.1549, 0.1922, 0.1282], ["O", "4c", 0.2119, 0.9559, 0.9181], ["N", "4c", 0.0776, 0.5498, 0.7147], ["H", "4c", -0.0138, 0.7247, 0.8205], ["H", "4c", 0.0339, 0.3483, 0.833], ["H", "4c", 0.0477, 0.871, 0.7219], ["H", "4c", 0.092, 0.5506, 0.0206], ["H", "4c", 0.1025, 0.2277, 0.73], ["H", "4c", 0.0858, 0.3892, 0.4048], ["H", "4c", 0.1092, 0.6662, 0.4054], ["H", "4c", 0.1627, 0.5126, 0.3056], ["H", "4c", 0.1776, 0.4252, 0.5982], ["H", "4c", 0.1572, 0.7022, 0.5948], ["H", "4c", 0.2325, 0.3742, 0.8324], ["H", "4c", 0.1957, 0.0818, 0.3022], ["Br", "2b", 0, 0.046, 0.5]], "relaxed_in": "r²SCAN+rVV10", "starting_structure": "a measured one from the Crystallography Open Database"}, "ground_state": {"method": "r²SCAN+rVV10", "program": "dft", "energy_above_hull_meV_per_atom": 121, "band_gap_eV": 5.52, "magnetic_order": "none"}, "notes_on_the_results": {"notes": ["With 2% less and more volume (steps of 0.02 in ln V), and the shape and atoms relaxed, the pressure changes by +0.41 and −0.36 GPa, which is a bulk modulus of 19.4 GPa. Each 1% of volume changes a by 0.38%, b by 0.28% and c by 0.38%, and the angles too.", "The r²SCAN+rVV10 gap changes by +46 meV when squeezed and by −59 meV when stretched. Those make no single slope. The squeezed side alone gives a dE/d ln V of −2.32 eV and the stretched side −2.95, and neither counts as a result.", "The least direct gap changes by +53 meV when squeezed and by −65 meV when stretched. Those make no single slope. The squeezed side alone gives a dE/d ln V of −2.63 eV and the stretched side −3.24, and neither counts as a result.", "The remaining notes are on the crystal's structure and ground state.", "Its volume ends 6% smaller than in the measured structure from which it began. The calculation leaves out thermal and zero-point expansion."]}, "run_times": {"this_property": ["r²SCAN+rVV10 relaxation in a fixed cell, 9 runs (43 atoms, 120 k-points): from 21 s (1 step) to 85 s (8 steps) on 16 vCPUs (AMD EPYC), summing to 7.5 min.", "r²SCAN+rVV10 single point with band energies, 3 runs (43 atoms, 30 k-points): from 16 s to 18 s (both of those: bands at 51 k-points) on 16 vCPUs (AMD EPYC), summing to 50 s.", "Together these used 2.2 vCPU-hours."]}}